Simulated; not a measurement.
{"formula": "MgAg4Au4", "space_group": "I4/mmm", "property": "orbital make-up of the electronic states", "method": {"name": "r²SCAN, with Löwdin's projections of the states", "program": "our DFT code", "known_error": "In our tests on 61 crystals, our DFT code and VASP agreed within 0.05 eV on a centre and 1 point on a share nine times in ten, but another choice of orbitals often changes a share by 10 to 60% of itself, and typically moves a centre by 0.1 eV, or by 0.3 for an early metal's d and 0.7 for a metal's p."}, "notes": ["Our DFT code projects the states on free atoms' orbitals, made orthogonal by Löwdin's method, and our own script averages over energy, so counts and shares are approximate.", "A shell's centre is the mean energy of the middle 80% of its filled states, over all its element's atoms, and its marks are the means around their 10% and 90% points. Its count includes its share of the bonds, so a formally empty shell has one too.", "Energies are from the Fermi level, and states are counted down to −12 eV. A shell may have gaps between its marks, so its centre is a mean and needn't be a level. Weight in a distant band can pull a mark far out, and the centre too.", "Densities of states are of both spins, and are converged to about 5%, except beside narrow peaks and in dips. Those at the Fermi level are averaged over about 0.1 eV, so beside a steep edge they take in its tail.", "These states are calculated without spin–orbit coupling, which would split Au 5d."], "caution": "Some of these results are doubtful; see the notes after them.", "structure": {"cell": {"a": 8.699, "c": 4.129}, "sites": [["Mg", "2a", 0, 0, 0], ["Ag", "8h", 0.3342, 0.3342, 0], ["Au", "8i", 0.3283, 0, 0]], "relaxed_in": "r²SCAN", "starting_structure": "a calculated one from the Alexandria database"}, "values": {"filled_shells": {"Ag 4d": {"electrons_per_atom": 9.9, "centre_eV": -4.88, "lower_mark_eV": -6.3, "upper_mark_eV": -3.3}, "Au 5d": {"electrons_per_atom": 9.8, "centre_eV": -4.4, "lower_mark_eV": -6.3, "upper_mark_eV": -2.8}}, "states_at_the_fermi_level_per_eV_per_atom": 0.28, "mean_states_per_eV_per_atom_in_ranges_from_the_fermi_level": {"−1.5 to 0 eV": 0.26, "−0.3 to 0 eV": 0.27, "0 to 0.3 eV": 0.25, "0 to 1.5 eV": 0.26}, "shares_at_the_fermi_level_percent": {"Au 5d": 12, "Ag 4d": 8, "the rest": 80}, "states_at_the_fermi_level_per_eV_per_atom_of_its_element": {"Ag 4d": 0.05, "Au 5d": 0.076}}, "ground_state": {"method": "r²SCAN", "program": "our DFT code", "energy_above_hull_meV_per_atom": 50, "magnetic_order": "none"}, "notes_on_the_results": {"notes": ["Within 1.5 eV of the Fermi level the density of states, per eV and atom and averaged over about 0.1 eV, is highest (0.29) at −0.35 eV. Within 1.5 eV of the Fermi level it is lowest (0.21) at −0.70 eV.", "The rest of the states lies in shells that aren't named, such as most elements' outer s, or in no orbital, as between the atoms. At the Fermi level it is so large that the named shells are a poor description. Most metals' empty p shells aren't projected on, so their neighbours' counts and shares take in part of that weight."]}, "run_times": {"this_property": ["Our DFT code, r²SCAN single point with density of states (9 atoms, 10×10×10 k-mesh, 18×18×18 k-mesh for the density of states): 35 s on 16 vCPUs (AMD EPYC)."]}}